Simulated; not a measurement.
{"formula": "BaCa(CO3)2", "space_group": "P321", "property": "electronic permittivity and Born charges", "method": {"name": "HSE06 perturbation theory, with the ions held, on the structure from r²SCAN", "program": "dft", "known_error": "In our tests of HSE06 on 19 crystals without moments, the electronic permittivity was typically 2% from the measured one, and at worst 35% too low."}, "notes": ["The indices and the reflectance, at normal incidence, hold well below the gap and above the vibrations, and the polarisability is by Clausius and Mossotti's relation. A single permittivity is a mean over directions, and the single index and the reflectance follow from the mean electronic permittivity. The principal indices are listed lowest first, and the birefringence is their spread.", "Tensors have x along a and y in the plane of a and b, and a Born tensor is that of the atom at its site's listed position, with a row for each direction of the field. An element's sites are numbered in the structure's order.", "The structure's stability wasn't tested in HSE06.", "The remaining notes are on the crystal's structure and ground state.", "The gap in r²SCAN is typically 20 to 30% too narrow, by our tests."], "structure": {"cell": {"a": 8.69, "c": 6.125}, "sites": [["Ba", "3e", 0.3122, 0, 0], ["Ca", "3f", 0.6387, 0, 0.5], ["C", "2c", 0, 0, 0.2656], ["C", "2d", "1/3", "2/3", 0.1833], ["C", "2d", "1/3", "2/3", 0.6439], ["O", "6g", 0.0051, 0.8547, 0.2593], ["O", "6g", 0.1791, 0.6539, 0.1807], ["O", "6g", 0.1902, 0.5139, 0.6401]], "relaxed_in": "r²SCAN", "starting_structure": "a measured one from the Crystallography Open Database"}, "values": {"electronic_permittivity": 2.61, "refractive_index": 1.62, "principal_refractive_indices": [1.522, 1.662, 1.662], "birefringence": 0.14, "reflectance_below_the_gap": 0.056, "electronic_polarisability_Å3_per_formula_unit": 11.1, "electronic_permittivity_tensor": [[2.76, 0, 0], [0, 2.76, 0], [0, 0, 2.32]], "born_charges_e": [{"site": "Ba", "mean": 2.64, "tensor": [[2.8, 0, 0], [0, 2.6, -0.04], [0, -0.13, 2.5]]}, {"site": "Ca", "mean": 2.51, "tensor": [[2.53, 0, 0], [0, 2.61, 0.14], [0, -0.01, 2.38]]}, {"site": "C1", "mean": 2.08, "tensor": [[2.91, -0.03, 0], [0.03, 2.91, 0], [0, 0, 0.42]]}, {"site": "C2", "mean": 2.06, "tensor": [[2.89, -0.01, 0], [0.01, 2.89, 0], [0, 0, 0.4]]}, {"site": "C3", "mean": 2.06, "tensor": [[2.89, 0.04, 0], [-0.04, 2.89, 0], [0, 0, 0.38]]}, {"site": "O1", "mean": -1.57, "tensor": [[-1.62, 0.54, -0.02], [0.52, -2.11, 0.09], [-0.04, 0.12, -0.98]]}, {"site": "O2", "mean": -1.55, "tensor": [[-2.34, -0.08, 0.11], [-0.08, -1.38, -0.01], [0.08, 0, -0.94]]}, {"site": "O3", "mean": -1.52, "tensor": [[-1.52, -0.45, 0.08], [-0.41, -2.11, 0.19], [0.05, 0.12, -0.93]]}]}, "measured": ["Measured: refractive index 1.672 (paralstonite, at 589 nm, in the basal plane).", "Measured: refractive index 1.527 (paralstonite, at 589 nm, along c)."], "ground_state": {"method": "r²SCAN", "program": "dft", "energy_above_hull_meV_per_atom": 0, "magnetic_order": "none"}, "run_times": {"this_property": ["HSE06 single point (30 atoms, 9 k-points): 18 s on 16 vCPUs (AMD EPYC).", "HSE06 DFPT permittivity and Born charges with their ground state (30 atoms, 9 k-points): 4.8 min on 16 vCPUs (AMD EPYC).", "Together these used 82 vCPU-minutes."]}}